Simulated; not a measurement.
{"formula": "WTe2", "space_group": "R3m", "property": "infrared spectrum", "method": {"name": "r²SCAN+rVV10, from the harmonic vibrations at Γ and the Born charges, with the response to a field in r²SCAN", "program": "dft", "known_error": "In our tests of r²SCAN on 200 measured infrared and Raman lines of 41 crystals, half of the frequencies were within 1.6% and nine in ten within 7%, soft ones worst, but no intensity was compared with a measurement."}, "notes": ["By symmetry, the optical modes are 2A1 + 2E, seen in both Raman and infrared spectra.", "Only a few kinds of bond are examined in naming a mode's motion, so it may also stretch others.", "The lines are at their harmonic, transverse frequencies. Stability away from Γ wasn't calculated. Intensities are areas, averaged over directions and for a mole of the formula as it's written. A relative one has the largest as 100. Brackets give the direction of the field that is absorbed. Only the main shares of the kinetic energy are given.", "The values leave out spin–orbit coupling.", "The remaining notes are on the crystal's structure and ground state.", "Without spin–orbit coupling, a narrow gap in r²SCAN+rVV10 of a compound of Sb, Te, Hg or Tl can be too wide as well as too narrow.", "With spin–orbit coupling a gap in r²SCAN+rVV10 is usually too narrow, so it needn't be nearer the real one than the gap without."], "caution": "The crystal's structure or ground state is in some doubt; see the notes after the results.", "structure": {"cell": {"a": 3.543, "c": 21.452}, "sites": [["W", "3a", 0, 0, 0], ["Te", "3a", 0, 0, 0.2496], ["Te", "3a", 0, 0, 0.4172]], "relaxed_in": "r²SCAN+rVV10", "starting_structure": "a calculated one from the Open Quantum Materials Database"}, "values": {"infrared_active_lines": 4, "strongest_line_cm-1": 200, "its_intensity_km_per_mol": 114, "total_intensity_km_per_mol": 126, "highest_polar_longitudinal_frequency_cm-1": 246, "lines": [{"frequency_cm-1": 125, "symmetry": "E (⊥ c)", "relative_intensity": 0, "raman_active": true, "kinetic_energy": "Te 100%"}, {"frequency_cm-1": 184, "symmetry": "A1 (∥ c)", "relative_intensity": 0, "raman_active": true, "kinetic_energy": "Te 100%"}, {"frequency_cm-1": 200, "symmetry": "E (⊥ c)", "relative_intensity": 100, "raman_active": true, "kinetic_energy": "W 58%, Te 42%"}, {"frequency_cm-1": 244, "symmetry": "A1 (∥ c)", "relative_intensity": 11, "raman_active": true, "kinetic_energy": "W 58%, Te 42%", "motion": "stretches W–Te"}]}, "ground_state": {"method": "r²SCAN+rVV10", "program": "dft", "energy_above_hull_meV_per_atom": 35, "magnetic_order": "none"}, "notes_on_the_results": {"notes": ["The Born charges, as means over directions and each element's atoms, are −2.05 for W and 1.02 for Te. A line's dipole needn't follow from the mean Born charges, since their principal values run from −2.50 to −1.15 for W and from 0.53 to 1.27 for Te.", "The remaining notes are on the crystal's structure and ground state.", "The crystal lies 35 meV per atom above another structure of this formula, one from the Materials Project in space group Pmn2_1."]}, "run_times": {"this_property": ["r²SCAN+rVV10 finite-difference Γ-point phonons with their ground state (3 atoms, 338 k-points): 12 s on 16 vCPUs (AMD EPYC).", "r²SCAN DFPT permittivity and Born charges with their ground state (3 atoms, 338 k-points, further k-points of its own for the field's response): 38 s on 4 vCPUs (AMD EPYC).", "Together these used 5.7 vCPU-minutes."]}}